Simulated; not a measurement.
{"formula": "Re4Si7", "space_group": "Cm", "property": "the band gap in the modified Becke–Johnson potential, a semilocal stand-in for a hybrid", "method": {"name": "the mBJ potential, starting from the crystal as relaxed in r²SCAN", "program": "VASP 6.6.1", "run_in": "mBJ", "in_general": "Tran and Blaha's potential (2009) is made for gaps. It is self-consistent on the ground state's structure and magnetic order, without spin–orbit coupling. In our tests against measured gaps, it erred by 0.2 eV without bias for 29 common s–p semiconductors, where r²SCAN was 0.55 too low. mBJ averaged 0.7 too low for wide-gap insulators, 0.4 for empty d shells and 1.3 for copper(I). Open d shells can be far off. VASP gives the potential and its levels, and our own scripts find the band edges.", "caveats": ["The authors of mBJ fitted its two parameters to the measured band gaps of 23 solids, and this crystal may have been among them.", "The semiconductor called ReSi₂ lacks an eighth of that Si. This is Re₄Si₇, with those vacancies ordered."]}, "structure": {"cell": {"a": 23.149, "b": 3.141, "c": 8.287, "beta": 92.82}, "sites": [["Re", "2a", 0, 0, 0], ["Re", "2a", 0.1161, 0, 0.8585], ["Re", "2a", 0.2455, 0, 0.7395], ["Re", "2a", 0.3711, 0, 0.6078], ["Re", "2a", 0.4972, 0, 0.4774], ["Re", "2a", 0.6223, 0, 0.3676], ["Re", "2a", 0.7462, 0, 0.2566], ["Re", "2a", 0.8706, 0, 0.1137], ["Si", "2a", 0.0381, 0, 0.2838], ["Si", "2a", 0.0774, 0, 0.5743], ["Si", "2a", 0.1728, 0, 0.1298], ["Si", "2a", 0.2035, 0, 0.4497], ["Si", "2a", 0.3287, 0, 0.3127], ["Si", "2a", 0.3414, 0, 0.8926], ["Si", "2a", 0.4528, 0, 0.1852], ["Si", "2a", 0.5301, 0, 0.7793], ["Si", "2a", 0.5823, 0, 0.0718], ["Si", "2a", 0.6634, 0, 0.6761], ["Si", "2a", 0.7597, 0, 0.9702], ["Si", "2a", 0.7896, 0, 0.5454], ["Si", "2a", 0.9157, 0, 0.4161], ["Si", "2a", 0.9227, 0, 0.797]], "relaxed_in": "r²SCAN", "starting_structure": "a calculated one from the Materials Project"}, "values": {"band_gap_in_mBJ_in_eV": 0, "excess_of_the_least_direct_gap_over_the_band_gap_in_mBJ_in_eV": null}, "notes_on_the_results": {"notes": ["Band gap in mBJ, by VASP, on the structure that r²SCAN gave: none, or under 0.05 eV, as the valence and conduction bands touch or nearly do. The valence bands' top is at the zone-boundary point k = (1, 0, 0), and the conduction bands' bottom at a point near k = (1, 0.18, 0). Here k is in the reciprocal axes of the conventional cell.", "The potential's strength c, which follows from the cell's mean of |∇ρ|/ρ, is 1.09. Becke and Johnson's own potential has c = 1.", "Band gap in r²SCAN itself, by our DFT code in the ground state: none, as the valence and conduction bands overlap, by at least 0.03 eV. The valence bands' top is at the zone-boundary point k = (1, 0, 0), and the conduction bands' bottom at a point near k = (1, 0.16, 0)."]}, "run_times": {"this_calculation": ["VASP, mBJ ground state and band-edge search (22 atoms, 80 k-points): 20 min on 16 vCPUs (AMD EPYC)."]}}